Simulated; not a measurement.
{"material": "amorphous Hf₀.₆Mg₀.₄O₁.₆ on GaN", "family": "amorphous insulators on GaN and silicon carbide", "design": {"channel": "GaN", "host": "Hf", "guest": "Mg", "share": 0.4, "nitrogen": 0}, "what": "one periodic stack of amorphous Hf₀.₆Mg₀.₄O₁.₆ and GaN(0001), with two interfaces", "formula": "Ga120Hf27Mg18H18N120O81", "method": "Quenched from the melt with the learned potential PET-MAD, and partly relaxed in r²SCAN with the channel's inner planes held. The barriers use this stack's line-up, HSE06 edges for the channel, and dielectric-dependent PBE0 edges for the vibrating glass. The channel is two mirrored halves, whose backs are capped with hydrogen and face each other across a gap.", "check_against_measurements": {"summary": "Barriers for holes were compared with 18 photoemission values from three groups, mostly of simple oxides on GaN. A change of insulator within one group's values was 0.63 eV off, against 1.03 eV for predicting no change, but among the metal oxides alone it was hardly better than predicting no change. Barriers for electrons failed the same check (1.6 eV off, no better than no change), and oxynitrides, the interface's own dipole and the other properties are unchecked.", "properties": {"barrier for holes": {"bar": "missed, with an error in a change of 0.63 eV, where 0.5 was allowed and predicting no change gives 1.03", "least_change_taken_as_resolved": "0.65 eV"}}, "failed": {"barrier for electrons": "an error in a change of 1.63 eV, against a bar of 0.50 and 1.60 for predicting no change"}}, "known_limit": "Against 12 measured cases on GaN and SiC, ten of this method's conduction edges were within about 0.8 eV, as often high as low. MgO's was about 3 eV too low, and that of an oxide of Al and Ti 1.5 eV too high. So a change in the barrier for electrons between insulators was no better than predicting none.", "caveats": ["By our own rule, a cell is partly crystallised if its cations' strongest Bragg peak is over half a perfect crystal's. Glassy ones have 0.15 to 0.4 of it, and some lie between.", "The hybrid's gaps of these glasses can miss those of real films by about 2 eV either way. Silica's is 9.9 eV against a measured 8.9 (Afanas'ev and Stesmans, 2000), and MgO's barriers on GaN are 2.3 eV for holes and 0.1 for electrons, against a measured 1.2 and 2.8 (Supardan and colleagues, 2019)."], "against_photoemission": "This very pair wasn't compared. In the check's HfO₂ on GaN, the barrier for holes is 0.31 eV above the median of 2 series of measurements (whose values span 1.3 eV). This design may miss by another amount.", "quench_ps": 13.8, "partly_crystallised": false, "strongest_bragg_peak_of_the_cations": 0.489, "barriers_ev": {"electrons": 1.854, "holes": 1.231}, "r2scan_gap_at_one_k_point_ev": 2.307, "largest_force_left_ev_angstrom": 0.08, "structure_from_learned_potential": {"lattice_angstrom": [[9.567, 5.524, 0.0], [-9.567, 5.524, 0.0], [0.0, 0.0, 45.262]], "sites_fractional": [["Ga", 0.9959, 0.4913, 0.6198], ["Ga", 0.1614, 0.8263, 0.6184], ["Ga", 0.9948, 0.9914, 0.6193], ["Ga", 0.1638, 0.326, 0.6206], ["Ga", 0.3266, 0.6605, 0.618], ["Ga", 0.3271, 0.1559, 0.6207], ["Ga", 0.4894, 0.4887, 0.6197], ["Ga", 0.6597, 0.8258, 0.6193], ["Ga", 0.4942, 0.9926, 0.619], ["Ga", 0.6616, 0.3276, 0.62], ["Ga", 0.8274, 0.6576, 0.618], ["Ga", 0.8289, 0.1591, 0.6196], ["N", 0.1593, 0.6589, 0.6048], ["N", 0.3296, 0.9916, 0.605], ["N", 0.1611, 0.1599, 0.6058], ["N", 0.3262, 0.4928, 0.6056], ["N", 0.4958, 0.8278, 0.6051], ["N", 0.4937, 0.3249, 0.6061], ["N", 0.6588, 0.658, 0.6059], ["N", 0.8279, 0.9923, 0.606], ["N", 0.6625, 0.1596, 0.6059], ["N", 0.8298, 0.4922, 0.6057], ["N", 0.9942, 0.8261, 0.605], ["N", 0.9965, 0.3245, 0.606], ["Ga", 0.1655, 0.6657, 0.5621], ["Ga", 0.3331, 0.9993, 0.5622], ["Ga", 0.1663, 0.1661, 0.5628], ["Ga", 0.3323, 0.4987, 0.5624], ["Ga", 0.4997, 0.8331, 0.5621], ["Ga", 0.4991, 0.332, 0.5628], ["Ga", 0.6654, 0.6656, 0.5625], ["Ga", 0.8329, 0.9993, 0.5626], ["Ga", 0.6663, 0.1658, 0.5626], ["Ga", 0.8332, 0.4987, 0.5624], ["Ga", 0.9996, 0.8329, 0.5621], ["Ga", 0.0001, 0.3323, 0.5627], ["N", 0.0, 0.5, 0.5484], ["N", 0.1667, 0.8333, 0.5484], ["N", 0.0, 0.0, 0.5484], ["N", 0.1667, 0.3333, 0.5484], ["N", 0.3333, 0.6667, 0.5484], ["N", 0.3333, 0.1667, 0.5484], ["N", 0.5, 0.5, 0.5484], ["N", 0.6667, 0.8333, 0.5484], ["N", 0.5, 0.0, 0.5484], ["N", 0.6667, 0.3333, 0.5484], ["N", 0.8333, 0.6667, 0.5484], ["N", 0.8333, 0.1667, 0.5484], ["Ga", 0.0, 0.5, 0.5051], ["Ga", 0.1667, 0.8333, 0.5051], ["Ga", 0.0, 0.0, 0.5051], ["Ga", 0.1667, 0.3333, 0.5051], ["Ga", 0.3333, 0.6667, 0.5051], ["Ga", 0.3333, 0.1667, 0.5051], ["Ga", 0.5, 0.5, 0.5051], ["Ga", 0.6667, 0.8333, 0.5051], ["Ga", 0.5, 0.0, 0.5051], ["Ga", 0.6667, 0.3333, 0.5051], ["Ga", 0.8333, 0.6667, 0.5051], ["Ga", 0.8333, 0.1667, 0.5051], ["N", 0.1667, 0.6667, 0.491], ["N", 0.3333, 1.0, 0.491], ["N", 0.1667, 0.1667, 0.491], ["N", 0.3333, 0.5, 0.491], ["N", 0.5, 0.8333, 0.491], ["N", 0.5, 0.3333, 0.491], ["N", 0.6667, 0.6667, 0.491], ["N", 0.8333, 1.0, 0.491], ["N", 0.6667, 0.1667, 0.491], ["N", 0.8333, 0.5, 0.491], ["N", 0.0, 0.8333, 0.491], ["N", 1.0, 0.3333, 0.491], ["Ga", 0.1667, 0.6667, 0.4477], ["Ga", 0.3333, 1.0, 0.4477], ["Ga", 0.1667, 0.1667, 0.4477], ["Ga", 0.3333, 0.5, 0.4477], ["Ga", 0.5, 0.8333, 0.4477], ["Ga", 0.5, 0.3333, 0.4477], ["Ga", 0.6667, 0.6667, 0.4477], ["Ga", 0.8333, 1.0, 0.4477], ["Ga", 0.6667, 0.1667, 0.4477], ["Ga", 0.8333, 0.5, 0.4477], ["Ga", 0.0, 0.8333, 0.4477], ["Ga", 1.0, 0.3333, 0.4477], ["N", 0.0, 0.5, 0.4336], ["N", 0.1667, 0.8333, 0.4336], ["N", 0.0, 0.0, 0.4336], ["N", 0.1667, 0.3333, 0.4336], ["N", 0.3333, 0.6667, 0.4336], ["N", 0.3333, 0.1667, 0.4336], ["N", 0.5, 0.5, 0.4336], ["N", 0.6667, 0.8333, 0.4336], ["N", 0.5, 0.0, 0.4336], ["N", 0.6667, 0.3333, 0.4336], ["N", 0.8333, 0.6667, 0.4336], ["N", 0.8333, 0.1667, 0.4336], ["Ga", 0.0, 0.5, 0.3904], ["Ga", 0.1667, 0.8333, 0.3904], ["Ga", 0.0, 0.0, 0.3904], ["Ga", 0.1667, 0.3333, 0.3904], ["Ga", 0.3333, 0.6667, 0.3904], ["Ga", 0.3333, 0.1667, 0.3904], ["Ga", 0.5, 0.5, 0.3904], ["Ga", 0.6667, 0.8333, 0.3904], ["Ga", 0.5, 0.0, 0.3904], ["Ga", 0.6667, 0.3333, 0.3904], ["Ga", 0.8333, 0.6667, 0.3904], ["Ga", 0.8333, 0.1667, 0.3904], ["N", 0.1667, 0.6667, 0.3762], ["N", 0.3333, 1.0, 0.3762], ["N", 0.1667, 0.1667, 0.3762], ["N", 0.3333, 0.5, 0.3762], ["N", 0.5, 0.8333, 0.3762], ["N", 0.5, 0.3333, 0.3762], ["N", 0.6667, 0.6667, 0.3762], ["N", 0.8333, 1.0, 0.3762], ["N", 0.6667, 0.1667, 0.3762], ["N", 0.8333, 0.5, 0.3762], ["N", 0.0, 0.8333, 0.3762], ["N", 1.0, 0.3333, 0.3762], ["H", 0.3333, 1.0, 0.3537], ["H", 0.1667, 0.1667, 0.3537], ["H", 0.3333, 0.5, 0.3537], ["H", 0.5, 0.8333, 0.3537], ["H", 0.6667, 0.6667, 0.3537], ["H", 0.6667, 0.1667, 0.3537], ["H", 0.8333, 0.5, 0.3537], ["H", 0.0, 0.8333, 0.3537], ["H", 1.0, 0.3333, 0.3537], ["Ga", 0.0028, 0.5084, 0.999], ["Ga", 0.1692, 0.8389, 0.0002], ["Ga", 0.0031, 0.0085, 0.9998], ["Ga", 0.1685, 0.3395, 1.0], ["Ga", 0.3355, 0.6733, 0.0001], ["Ga", 0.3351, 0.1732, 0.0003], ["Ga", 0.5005, 0.5052, 0.0016], ["Ga", 0.6716, 0.8408, 0.9998], ["Ga", 0.5024, 0.0053, 0.0012], ["Ga", 0.6692, 0.3409, 0.0002], ["Ga", 0.835, 0.6728, 0.9992], ["Ga", 0.8371, 0.1748, 0.0013], ["N", 0.1673, 0.672, 0.0142], ["N", 0.3352, 0.0049, 0.0143], ["N", 0.1687, 0.173, 0.0146], ["N", 0.3344, 0.5064, 0.0144], ["N", 0.5035, 0.8384, 0.0141], ["N", 0.5026, 0.3382, 0.0147], ["N", 0.6693, 0.673, 0.014], ["N", 0.8374, 0.008, 0.0146], ["N", 0.6688, 0.1733, 0.0142], ["N", 0.8361, 0.5068, 0.0138], ["N", 0.0015, 0.8391, 0.0134], ["N", 0.0026, 0.342, 0.0141], ["Ga", 0.1665, 0.667, 0.0573], ["Ga", 0.3334, 0.0006, 0.0574], ["Ga", 0.1669, 0.1674, 0.0574], ["Ga", 0.3332, 0.5007, 0.0574], ["Ga", 0.5006, 0.8336, 0.0573], ["Ga", 0.5004, 0.3336, 0.0576], ["Ga", 0.6674, 0.6677, 0.0572], ["Ga", 0.8341, 0.0009, 0.0575], ["Ga", 0.667, 0.1677, 0.0575], ["Ga", 0.8341, 0.501, 0.0571], ["Ga", 0.0001, 0.834, 0.0569], ["Ga", 0.0008, 0.3349, 0.0573], ["N", 0.0, 0.5, 0.0715], ["N", 0.1667, 0.8333, 0.0715], ["N", 0.0, 0.0, 0.0715], ["N", 0.1667, 0.3333, 0.0715], ["N", 0.3333, 0.6667, 0.0715], ["N", 0.3333, 0.1667, 0.0715], ["N", 0.5, 0.5, 0.0715], ["N", 0.6667, 0.8333, 0.0715], ["N", 0.5, 0.0, 0.0715], ["N", 0.6667, 0.3333, 0.0715], ["N", 0.8333, 0.6667, 0.0715], ["N", 0.8333, 0.1667, 0.0715], ["Ga", 0.0, 0.5, 0.1148], ["Ga", 0.1667, 0.8333, 0.1148], ["Ga", 0.0, 0.0, 0.1148], ["Ga", 0.1667, 0.3333, 0.1148], ["Ga", 0.3333, 0.6667, 0.1148], ["Ga", 0.3333, 0.1667, 0.1148], ["Ga", 0.5, 0.5, 0.1148], ["Ga", 0.6667, 0.8333, 0.1148], ["Ga", 0.5, 0.0, 0.1148], ["Ga", 0.6667, 0.3333, 0.1148], ["Ga", 0.8333, 0.6667, 0.1148], ["Ga", 0.8333, 0.1667, 0.1148], ["N", 0.1667, 0.6667, 0.1289], ["N", 0.3333, 1.0, 0.1289], ["N", 0.1667, 0.1667, 0.1289], ["N", 0.3333, 0.5, 0.1289], ["N", 0.5, 0.8333, 0.1289], ["N", 0.5, 0.3333, 0.1289], ["N", 0.6667, 0.6667, 0.1289], ["N", 0.8333, 1.0, 0.1289], ["N", 0.6667, 0.1667, 0.1289], ["N", 0.8333, 0.5, 0.1289], ["N", 0.0, 0.8333, 0.1289], ["N", 1.0, 0.3333, 0.1289], ["Ga", 0.1667, 0.6667, 0.1721], ["Ga", 0.3333, 1.0, 0.1721], ["Ga", 0.1667, 0.1667, 0.1721], ["Ga", 0.3333, 0.5, 0.1721], ["Ga", 0.5, 0.8333, 0.1721], ["Ga", 0.5, 0.3333, 0.1721], ["Ga", 0.6667, 0.6667, 0.1721], ["Ga", 0.8333, 1.0, 0.1721], ["Ga", 0.6667, 0.1667, 0.1721], ["Ga", 0.8333, 0.5, 0.1721], ["Ga", 0.0, 0.8333, 0.1721], ["Ga", 1.0, 0.3333, 0.1721], ["N", 0.0, 0.5, 0.1863], ["N", 0.1667, 0.8333, 0.1863], ["N", 0.0, 0.0, 0.1863], ["N", 0.1667, 0.3333, 0.1863], ["N", 0.3333, 0.6667, 0.1863], ["N", 0.3333, 0.1667, 0.1863], ["N", 0.5, 0.5, 0.1863], ["N", 0.6667, 0.8333, 0.1863], ["N", 0.5, 0.0, 0.1863], ["N", 0.6667, 0.3333, 0.1863], ["N", 0.8333, 0.6667, 0.1863], ["N", 0.8333, 0.1667, 0.1863], ["Ga", 0.0, 0.5, 0.2295], ["Ga", 0.1667, 0.8333, 0.2295], ["Ga", 0.0, 0.0, 0.2295], ["Ga", 0.1667, 0.3333, 0.2295], ["Ga", 0.3333, 0.6667, 0.2295], ["Ga", 0.3333, 0.1667, 0.2295], ["Ga", 0.5, 0.5, 0.2295], ["Ga", 0.6667, 0.8333, 0.2295], ["Ga", 0.5, 0.0, 0.2295], ["Ga", 0.6667, 0.3333, 0.2295], ["Ga", 0.8333, 0.6667, 0.2295], ["Ga", 0.8333, 0.1667, 0.2295], ["N", 0.1667, 0.6667, 0.2437], ["N", 0.3333, 1.0, 0.2437], ["N", 0.1667, 0.1667, 0.2437], ["N", 0.3333, 0.5, 0.2437], ["N", 0.5, 0.8333, 0.2437], ["N", 0.5, 0.3333, 0.2437], ["N", 0.6667, 0.6667, 0.2437], ["N", 0.8333, 1.0, 0.2437], ["N", 0.6667, 0.1667, 0.2437], ["N", 0.8333, 0.5, 0.2437], ["N", 0.0, 0.8333, 0.2437], ["N", 1.0, 0.3333, 0.2437], ["H", 0.3333, 1.0, 0.2662], ["H", 0.1667, 0.1667, 0.2662], ["H", 0.3333, 0.5, 0.2662], ["H", 0.5, 0.8333, 0.2662], ["H", 0.6667, 0.6667, 0.2662], ["H", 0.6667, 0.1667, 0.2662], ["H", 0.8333, 0.5, 0.2662], ["H", 0.0, 0.8333, 0.2662], ["H", 1.0, 0.3333, 0.2662], ["Hf", 0.6529, 0.5225, 0.9348], ["Hf", 0.5496, 0.6415, 0.8045], ["O", 0.0068, 0.6543, 0.7089], ["O", 0.3077, 0.8122, 0.7081], ["O", 0.0062, 0.8508, 0.9136], ["O", 0.829, 0.3089, 0.7103], ["O", 0.6359, 0.4983, 0.7101], ["O", 0.0863, 0.1242, 0.7691], ["O", 0.8172, 0.5024, 0.9094], ["O", 0.2092, 0.7808, 0.8248], ["Hf", 0.7395, 0.4366, 0.8677], ["Hf", 0.8451, 0.3487, 0.932], ["O", 0.6679, 0.6781, 0.9096], ["Mg", 0.1816, 0.5164, 0.9372], ["O", 0.5494, 0.1497, 0.7181], ["O", 0.6971, 0.3103, 0.8027], ["Mg", 0.2577, 0.7391, 0.8657], ["O", 0.7014, 0.8744, 0.96], ["O", 0.2152, 0.6654, 0.7631], ["O", 0.2995, 0.4843, 0.9066], ["O", 0.8158, 0.8031, 0.7048], ["Hf", 0.3461, 0.2261, 0.8789], ["O", 0.7294, 0.1019, 0.8354], ["O", 0.3439, 0.0228, 0.9147], ["O", 0.0, 0.2234, 0.8475], ["O", 0.2921, 0.1138, 0.659], ["O", 0.5846, 0.4781, 0.794], ["Mg", 0.1535, 0.65, 0.6799], ["O", 0.4385, 0.0664, 0.817], ["O", 0.0126, 0.021, 0.9587], ["O", 0.0013, 0.5161, 0.957], ["Hf", 0.6624, 0.2206, 0.7564], ["O", 0.8267, 0.1527, 0.6617], ["O", 0.5409, 0.6098, 0.8477], ["O", 0.1894, 0.7049, 0.9074], ["O", 0.4735, 0.4842, 0.6606], ["O", 0.6627, 0.3126, 0.6601], ["Hf", 0.4985, 0.2741, 0.8103], ["O", 0.9801, 0.1483, 0.7076], ["O", 0.0855, 0.368, 0.8], ["Mg", 0.1487, 0.242, 0.8172], ["Mg", 0.8123, 0.485, 0.7126], ["O", 0.2723, 0.321, 0.8545], ["O", 0.5163, 0.8567, 0.9116], ["O", 0.3198, 0.6866, 0.9599], ["O", 0.8335, 0.2148, 0.7716], ["Mg", 0.5053, 0.1833, 0.9372], ["O", 0.0209, 0.9316, 0.8189], ["O", 0.8412, 0.1907, 0.9596], ["Hf", 0.225, 0.9683, 0.8195], ["O", 0.619, 0.8488, 0.8021], ["O", 0.6441, 0.8192, 0.6608], ["O", 0.1753, 0.8474, 0.9586], ["Hf", 0.4707, 0.8073, 0.6863], ["O", 0.6427, 0.9522, 0.7115], ["O", 0.5365, 0.3111, 0.8544], ["Mg", 0.0059, 0.686, 0.9321], ["O", 0.8336, 0.9539, 0.7578], ["Mg", 0.8195, 0.9786, 0.6869], ["Hf", 0.9634, 0.8974, 0.7766], ["Hf", 0.8139, 0.5543, 0.7924], ["O", 0.4602, 0.8256, 0.8541], ["O", 0.4995, 0.345, 0.9118], ["Hf", 0.0001, 0.3223, 0.688], ["O", 0.0092, 0.3474, 0.9108], ["O", 0.542, 0.6851, 0.7575], ["O", 0.195, 0.9559, 0.7697], ["Hf", 0.1711, 0.5807, 0.8066], ["Mg", 0.8404, 0.0718, 0.8677], ["O", 0.8286, 0.6712, 0.9578], ["Mg", 0.1402, 0.1241, 0.6803], ["Mg", 0.5599, 0.45, 0.7495], ["O", 0.8436, 0.0358, 0.9112], ["O", 0.9784, 0.9692, 0.6606], ["O", 0.6777, 0.3536, 0.9585], ["O", 0.1773, 0.4602, 0.7103], ["O", 0.5095, 0.0109, 0.9597], ["Hf", 0.6787, 0.0121, 0.9345], ["Hf", 0.166, 0.0091, 0.9328], ["O", 0.8151, 0.6526, 0.6592], ["Mg", 0.9503, 0.1592, 0.7505], ["Hf", 0.5738, 0.744, 0.879], ["Hf", 0.6355, 0.8896, 0.7562], ["O", 0.1919, 0.1862, 0.9103], ["O", 0.1673, 0.3468, 0.9595], ["Hf", 0.2755, 0.1795, 0.7529], ["O", 0.013, 0.4755, 0.6601], ["O", 0.1425, 0.8089, 0.6591], ["Hf", 0.6486, 0.6407, 0.6838], ["O", 0.8526, 0.3635, 0.8563], ["O", 0.9611, 0.5077, 0.8034], ["Mg", 0.3306, 0.3556, 0.9381], ["O", 0.1416, 0.9377, 0.7117], ["O", 0.7497, 0.4422, 0.7538], ["O", 0.4929, 0.9884, 0.6618], ["O", 0.2908, 0.1921, 0.8035], ["Hf", 0.1533, 0.3889, 0.8759], ["O", 0.4992, 0.4969, 0.9609], ["O", 0.4795, 0.2403, 0.7637], ["O", 0.7849, 0.7334, 0.797], ["Mg", 0.8467, 0.7878, 0.8402], ["Hf", 0.1533, 0.7839, 0.7419], ["Mg", 0.3093, 0.9784, 0.6831], ["Hf", 0.3298, 0.4189, 0.6968], ["Hf", 0.9814, 0.8064, 0.685], ["O", 0.3351, 0.1774, 0.9599], ["Hf", 0.6589, 0.1667, 0.6835], ["O", 0.5607, 0.0119, 0.7725], ["O", 0.165, 0.3107, 0.6629], ["O", 0.7549, 0.8708, 0.8616], ["Mg", 0.0114, 0.185, 0.9365], ["Mg", 0.33, 0.5665, 0.7534], ["O", 0.3587, 0.4038, 0.7457], ["Hf", 0.8842, 0.2923, 0.8163], ["O", 0.9669, 0.718, 0.7651], ["O", 0.2498, 0.0438, 0.8595], ["O", 0.6772, 0.1848, 0.9144], ["O", 0.1785, 0.5462, 0.8516], ["Hf", 0.5493, 0.965, 0.8212], ["O", 0.2798, 0.224, 0.7095], ["O", 0.4687, 0.6358, 0.7036], ["O", 0.3227, 0.6765, 0.6581], ["Hf", 0.3423, 0.8434, 0.9331], ["O", 0.3484, 0.5739, 0.7984], ["O", 0.812, 0.5931, 0.8403], ["Mg", 0.8418, 0.8517, 0.9329]]}, "structure_after_r2scan": {"lattice_angstrom": [[9.567, 5.524, 0.0], [-9.567, 5.524, 0.0], [0.0, 0.0, 45.262]], "sites_fractional": [["Ga", 0.9979, 0.4926, 0.62], ["Ga", 0.1631, 0.8271, 0.6184], ["Ga", 0.9969, 0.9929, 0.6195], ["Ga", 0.1658, 0.3271, 0.6207], ["Ga", 0.3289, 0.662, 0.6183], ["Ga", 0.3285, 0.1568, 0.6208], ["Ga", 0.4917, 0.4904, 0.62], ["Ga", 0.6618, 0.8271, 0.6194], ["Ga", 0.4965, 0.9942, 0.6192], ["Ga", 0.6637, 0.3286, 0.6204], ["Ga", 0.8294, 0.659, 0.6183], ["Ga", 0.8309, 0.1604, 0.6199], ["N", 0.1614, 0.6597, 0.6048], ["N", 0.3314, 0.9925, 0.605], ["N", 0.1629, 0.161, 0.6058], ["N", 0.3284, 0.4942, 0.6057], ["N", 0.4977, 0.8292, 0.6052], ["N", 0.4957, 0.3263, 0.6063], ["N", 0.6608, 0.6591, 0.606], ["N", 0.8299, 0.9936, 0.606], ["N", 0.6645, 0.161, 0.606], ["N", 0.8316, 0.4934, 0.6058], ["N", 0.9958, 0.8273, 0.605], ["N", 0.9984, 0.3258, 0.6061], ["Ga", 0.1657, 0.6658, 0.5622], ["Ga", 0.3333, 0.9994, 0.5624], ["Ga", 0.1664, 0.1663, 0.5628], ["Ga", 0.3325, 0.4989, 0.5626], ["Ga", 0.4999, 0.8333, 0.5623], ["Ga", 0.4994, 0.3322, 0.5631], ["Ga", 0.6656, 0.6656, 0.5626], ["Ga", 0.8331, 0.9995, 0.5627], ["Ga", 0.6665, 0.166, 0.5628], ["Ga", 0.8334, 0.4989, 0.5626], ["Ga", 0.9997, 0.833, 0.5622], ["Ga", 0.0003, 0.3324, 0.5629], ["N", 0.0, 0.5, 0.5484], ["N", 0.1667, 0.8333, 0.5484], ["N", 0.0, 0.0, 0.5484], ["N", 0.1667, 0.3333, 0.5484], ["N", 0.3333, 0.6667, 0.5484], ["N", 0.3333, 0.1667, 0.5484], ["N", 0.5, 0.5, 0.5484], ["N", 0.6667, 0.8333, 0.5484], ["N", 0.5, 0.0, 0.5484], ["N", 0.6667, 0.3333, 0.5484], ["N", 0.8333, 0.6667, 0.5484], ["N", 0.8333, 0.1667, 0.5484], ["Ga", 0.0, 0.5, 0.5051], ["Ga", 0.1667, 0.8333, 0.5051], ["Ga", 0.0, 0.0, 0.5051], ["Ga", 0.1667, 0.3333, 0.5051], ["Ga", 0.3333, 0.6667, 0.5051], ["Ga", 0.3333, 0.1667, 0.5051], ["Ga", 0.5, 0.5, 0.5051], ["Ga", 0.6667, 0.8333, 0.5051], ["Ga", 0.5, 0.0, 0.5051], ["Ga", 0.6667, 0.3333, 0.5051], ["Ga", 0.8333, 0.6667, 0.5051], ["Ga", 0.8333, 0.1667, 0.5051], ["N", 0.1667, 0.6667, 0.491], ["N", 0.3333, 1.0, 0.491], ["N", 0.1667, 0.1667, 0.491], ["N", 0.3333, 0.5, 0.491], ["N", 0.5, 0.8333, 0.491], ["N", 0.5, 0.3333, 0.491], ["N", 0.6667, 0.6667, 0.491], ["N", 0.8333, 1.0, 0.491], ["N", 0.6667, 0.1667, 0.491], ["N", 0.8333, 0.5, 0.491], ["N", 0.0, 0.8333, 0.491], ["N", 1.0, 0.3333, 0.491], ["Ga", 0.1667, 0.6667, 0.4477], ["Ga", 0.3333, 1.0, 0.4477], ["Ga", 0.1667, 0.1667, 0.4477], ["Ga", 0.3333, 0.5, 0.4477], ["Ga", 0.5, 0.8333, 0.4477], ["Ga", 0.5, 0.3333, 0.4477], ["Ga", 0.6667, 0.6667, 0.4477], ["Ga", 0.8333, 1.0, 0.4477], ["Ga", 0.6667, 0.1667, 0.4477], ["Ga", 0.8333, 0.5, 0.4477], ["Ga", 0.0, 0.8333, 0.4477], ["Ga", 1.0, 0.3333, 0.4477], ["N", 0.0, 0.5, 0.4336], ["N", 0.1667, 0.8333, 0.4336], ["N", 0.0, 0.0, 0.4336], ["N", 0.1667, 0.3333, 0.4336], ["N", 0.3333, 0.6667, 0.4336], ["N", 0.3333, 0.1667, 0.4336], ["N", 0.5, 0.5, 0.4336], ["N", 0.6667, 0.8333, 0.4336], ["N", 0.5, 0.0, 0.4336], ["N", 0.6667, 0.3333, 0.4336], ["N", 0.8333, 0.6667, 0.4336], ["N", 0.8333, 0.1667, 0.4336], ["Ga", 0.0, 0.5, 0.3904], ["Ga", 0.1667, 0.8333, 0.3904], ["Ga", 0.0, 0.0, 0.3904], ["Ga", 0.1667, 0.3333, 0.3904], ["Ga", 0.3333, 0.6667, 0.3904], ["Ga", 0.3333, 0.1667, 0.3904], ["Ga", 0.5, 0.5, 0.3904], ["Ga", 0.6667, 0.8333, 0.3904], ["Ga", 0.5, 0.0, 0.3904], ["Ga", 0.6667, 0.3333, 0.3904], ["Ga", 0.8333, 0.6667, 0.3904], ["Ga", 0.8333, 0.1667, 0.3904], ["N", 0.1667, 0.6667, 0.3762], ["N", 0.3333, 1.0, 0.3762], ["N", 0.1667, 0.1667, 0.3762], ["N", 0.3333, 0.5, 0.3762], ["N", 0.5, 0.8333, 0.3762], ["N", 0.5, 0.3333, 0.3762], ["N", 0.6667, 0.6667, 0.3762], ["N", 0.8333, 1.0, 0.3762], ["N", 0.6667, 0.1667, 0.3762], ["N", 0.8333, 0.5, 0.3762], ["N", 0.0, 0.8333, 0.3762], ["N", 1.0, 0.3333, 0.3762], ["H", 0.3333, 1.0, 0.3537], ["H", 0.1667, 0.1667, 0.3537], ["H", 0.3333, 0.5, 0.3537], ["H", 0.5, 0.8333, 0.3537], ["H", 0.6667, 0.6667, 0.3537], ["H", 0.6667, 0.1667, 0.3537], ["H", 0.8333, 0.5, 0.3537], ["H", 0.0, 0.8333, 0.3537], ["H", 1.0, 0.3333, 0.3537], ["Ga", 0.0045, 0.5089, 0.9991], ["Ga", 0.171, 0.8395, 0.0002], ["Ga", 0.0053, 0.0091, 0.9996], ["Ga", 0.1704, 0.3399, 1.0], ["Ga", 0.337, 0.6736, 0.0003], ["Ga", 0.3371, 0.1736, 0.0003], ["Ga", 0.5027, 0.506, 0.0015], ["Ga", 0.6738, 0.8419, 0.9998], ["Ga", 0.5045, 0.0059, 0.0012], ["Ga", 0.6711, 0.3416, 0.0001], ["Ga", 0.8368, 0.6734, 0.9994], ["Ga", 0.8392, 0.1757, 0.0013], ["N", 0.169, 0.6728, 0.0144], ["N", 0.3372, 0.0055, 0.0143], ["N", 0.1707, 0.1736, 0.0145], ["N", 0.3364, 0.5068, 0.0144], ["N", 0.5054, 0.839, 0.0142], ["N", 0.5045, 0.3389, 0.0147], ["N", 0.6712, 0.674, 0.0141], ["N", 0.84, 0.0093, 0.0146], ["N", 0.6709, 0.1742, 0.0142], ["N", 0.838, 0.5075, 0.0138], ["N", 0.0035, 0.8401, 0.0134], ["N", 0.0047, 0.3429, 0.0142], ["Ga", 0.1665, 0.6671, 0.0572], ["Ga", 0.3336, 0.0007, 0.0573], ["Ga", 0.167, 0.1675, 0.0572], ["Ga", 0.3334, 0.5007, 0.0573], ["Ga", 0.5008, 0.8337, 0.0572], ["Ga", 0.5005, 0.3336, 0.0574], ["Ga", 0.6676, 0.6679, 0.0572], ["Ga", 0.8345, 0.0012, 0.0574], ["Ga", 0.6672, 0.1678, 0.0574], ["Ga", 0.8342, 0.5011, 0.057], ["Ga", 0.0003, 0.8342, 0.0568], ["Ga", 0.001, 0.335, 0.0572], ["N", 0.0, 0.5, 0.0715], ["N", 0.1667, 0.8333, 0.0715], ["N", 0.0, 0.0, 0.0715], ["N", 0.1667, 0.3333, 0.0715], ["N", 0.3333, 0.6667, 0.0715], ["N", 0.3333, 0.1667, 0.0715], ["N", 0.5, 0.5, 0.0715], ["N", 0.6667, 0.8333, 0.0715], ["N", 0.5, 0.0, 0.0715], ["N", 0.6667, 0.3333, 0.0715], ["N", 0.8333, 0.6667, 0.0715], ["N", 0.8333, 0.1667, 0.0715], ["Ga", 0.0, 0.5, 0.1148], ["Ga", 0.1667, 0.8333, 0.1148], ["Ga", 0.0, 0.0, 0.1148], ["Ga", 0.1667, 0.3333, 0.1148], ["Ga", 0.3333, 0.6667, 0.1148], ["Ga", 0.3333, 0.1667, 0.1148], ["Ga", 0.5, 0.5, 0.1148], ["Ga", 0.6667, 0.8333, 0.1148], ["Ga", 0.5, 0.0, 0.1148], ["Ga", 0.6667, 0.3333, 0.1148], ["Ga", 0.8333, 0.6667, 0.1148], ["Ga", 0.8333, 0.1667, 0.1148], ["N", 0.1667, 0.6667, 0.1289], ["N", 0.3333, 1.0, 0.1289], ["N", 0.1667, 0.1667, 0.1289], ["N", 0.3333, 0.5, 0.1289], ["N", 0.5, 0.8333, 0.1289], ["N", 0.5, 0.3333, 0.1289], ["N", 0.6667, 0.6667, 0.1289], ["N", 0.8333, 1.0, 0.1289], ["N", 0.6667, 0.1667, 0.1289], ["N", 0.8333, 0.5, 0.1289], ["N", 0.0, 0.8333, 0.1289], ["N", 1.0, 0.3333, 0.1289], ["Ga", 0.1667, 0.6667, 0.1721], ["Ga", 0.3333, 1.0, 0.1721], ["Ga", 0.1667, 0.1667, 0.1721], ["Ga", 0.3333, 0.5, 0.1721], ["Ga", 0.5, 0.8333, 0.1721], ["Ga", 0.5, 0.3333, 0.1721], ["Ga", 0.6667, 0.6667, 0.1721], ["Ga", 0.8333, 1.0, 0.1721], ["Ga", 0.6667, 0.1667, 0.1721], ["Ga", 0.8333, 0.5, 0.1721], ["Ga", 0.0, 0.8333, 0.1721], ["Ga", 1.0, 0.3333, 0.1721], ["N", 0.0, 0.5, 0.1863], ["N", 0.1667, 0.8333, 0.1863], ["N", 0.0, 0.0, 0.1863], ["N", 0.1667, 0.3333, 0.1863], ["N", 0.3333, 0.6667, 0.1863], ["N", 0.3333, 0.1667, 0.1863], ["N", 0.5, 0.5, 0.1863], ["N", 0.6667, 0.8333, 0.1863], ["N", 0.5, 0.0, 0.1863], ["N", 0.6667, 0.3333, 0.1863], ["N", 0.8333, 0.6667, 0.1863], ["N", 0.8333, 0.1667, 0.1863], ["Ga", 0.0, 0.5, 0.2295], ["Ga", 0.1667, 0.8333, 0.2295], ["Ga", 0.0, 0.0, 0.2295], ["Ga", 0.1667, 0.3333, 0.2295], ["Ga", 0.3333, 0.6667, 0.2295], ["Ga", 0.3333, 0.1667, 0.2295], ["Ga", 0.5, 0.5, 0.2295], ["Ga", 0.6667, 0.8333, 0.2295], ["Ga", 0.5, 0.0, 0.2295], ["Ga", 0.6667, 0.3333, 0.2295], ["Ga", 0.8333, 0.6667, 0.2295], ["Ga", 0.8333, 0.1667, 0.2295], ["N", 0.1667, 0.6667, 0.2437], ["N", 0.3333, 1.0, 0.2437], ["N", 0.1667, 0.1667, 0.2437], ["N", 0.3333, 0.5, 0.2437], ["N", 0.5, 0.8333, 0.2437], ["N", 0.5, 0.3333, 0.2437], ["N", 0.6667, 0.6667, 0.2437], ["N", 0.8333, 1.0, 0.2437], ["N", 0.6667, 0.1667, 0.2437], ["N", 0.8333, 0.5, 0.2437], ["N", 0.0, 0.8333, 0.2437], ["N", 1.0, 0.3333, 0.2437], ["H", 0.3333, 1.0, 0.2662], ["H", 0.1667, 0.1667, 0.2662], ["H", 0.3333, 0.5, 0.2662], ["H", 0.5, 0.8333, 0.2662], ["H", 0.6667, 0.6667, 0.2662], ["H", 0.6667, 0.1667, 0.2662], ["H", 0.8333, 0.5, 0.2662], ["H", 0.0, 0.8333, 0.2662], ["H", 1.0, 0.3333, 0.2662], ["Hf", 0.6575, 0.5258, 0.9346], ["Hf", 0.5647, 0.6544, 0.805], ["O", 0.013, 0.6596, 0.7091], ["O", 0.3137, 0.8179, 0.7077], ["O", 0.0111, 0.8518, 0.9133], ["O", 0.8337, 0.3114, 0.711], ["O", 0.6416, 0.5028, 0.7099], ["O", 0.1004, 0.1383, 0.7701], ["O", 0.8238, 0.5066, 0.9097], ["O", 0.2261, 0.7945, 0.8243], ["Hf", 0.7521, 0.4497, 0.8674], ["Hf", 0.8496, 0.3505, 0.9317], ["O", 0.6747, 0.6822, 0.9096], ["Mg", 0.1852, 0.5168, 0.9371], ["O", 0.5559, 0.153, 0.7187], ["O", 0.7118, 0.3243, 0.8027], ["Mg", 0.2699, 0.7509, 0.8656], ["O", 0.7068, 0.878, 0.9602], ["O", 0.2279, 0.677, 0.7627], ["O", 0.3029, 0.4841, 0.9069], ["O", 0.8217, 0.8074, 0.7049], ["Hf", 0.3552, 0.2385, 0.8784], ["O", 0.7404, 0.113, 0.8351], ["O", 0.3492, 0.0199, 0.9153], ["O", 0.0095, 0.2328, 0.8473], ["O", 0.2944, 0.1155, 0.659], ["O", 0.5995, 0.4919, 0.7942], ["Mg", 0.1581, 0.6524, 0.6804], ["O", 0.4547, 0.081, 0.8168], ["O", 0.0179, 0.0219, 0.9585], ["O", 0.0045, 0.5166, 0.9573], ["Hf", 0.6758, 0.2325, 0.7561], ["O", 0.8317, 0.1552, 0.6617], ["O", 0.5467, 0.6161, 0.8479], ["O", 0.1958, 0.7057, 0.9073], ["O", 0.4783, 0.49, 0.6608], ["O", 0.6674, 0.3135, 0.6604], ["Hf", 0.5141, 0.2877, 0.8105], ["O", 0.9866, 0.153, 0.7077], ["O", 0.0985, 0.3801, 0.8], ["Mg", 0.1596, 0.2515, 0.8167], ["Mg", 0.8193, 0.4899, 0.712], ["O", 0.2794, 0.331, 0.8543], ["O", 0.5221, 0.8576, 0.9119], ["O", 0.3221, 0.6857, 0.9603], ["O", 0.8458, 0.2254, 0.7717], ["Mg", 0.51, 0.1846, 0.9368], ["O", 0.0381, 0.9458, 0.8188], ["O", 0.8455, 0.1935, 0.9597], ["Hf", 0.2419, 0.982, 0.8192], ["O", 0.6333, 0.8609, 0.802], ["O", 0.648, 0.822, 0.6607], ["O", 0.1789, 0.8481, 0.9588], ["Hf", 0.476, 0.8117, 0.6866], ["O", 0.6501, 0.9588, 0.711], ["O", 0.5483, 0.3267, 0.8544], ["Mg", 0.0107, 0.6872, 0.9319], ["O", 0.848, 0.9658, 0.7577], ["Mg", 0.8259, 0.9826, 0.687], ["Hf", 0.9772, 0.9094, 0.7768], ["Hf", 0.8285, 0.5667, 0.7923], ["O", 0.4744, 0.8376, 0.8542], ["O", 0.5037, 0.3477, 0.9123], ["Hf", 0.005, 0.3254, 0.688], ["O", 0.0144, 0.3509, 0.9106], ["O", 0.5608, 0.6966, 0.7574], ["O", 0.208, 0.9678, 0.7693], ["Hf", 0.1856, 0.5921, 0.8063], ["Mg", 0.8497, 0.0803, 0.8674], ["O", 0.8318, 0.673, 0.9581], ["Mg", 0.1449, 0.1264, 0.6812], ["Mg", 0.5722, 0.4637, 0.7499], ["O", 0.8487, 0.0389, 0.9111], ["O", 0.9828, 0.9727, 0.6607], ["O", 0.6813, 0.3551, 0.9586], ["O", 0.1811, 0.4643, 0.7097], ["O", 0.5145, 0.0111, 0.96], ["Hf", 0.6841, 0.0147, 0.9344], ["Hf", 0.1726, 0.0107, 0.9322], ["O", 0.8181, 0.6554, 0.6593], ["Mg", 0.9644, 0.171, 0.7509], ["Hf", 0.5854, 0.753, 0.8787], ["Hf", 0.6502, 0.9009, 0.7564], ["O", 0.1987, 0.1879, 0.9102], ["O", 0.1711, 0.3472, 0.9596], ["Hf", 0.2895, 0.1936, 0.7537], ["O", 0.0158, 0.4783, 0.6603], ["O", 0.1453, 0.8098, 0.659], ["Hf", 0.6544, 0.6464, 0.6843], ["O", 0.8635, 0.3748, 0.8565], ["O", 0.9751, 0.5204, 0.8038], ["Mg", 0.3351, 0.3566, 0.9381], ["O", 0.1466, 0.9431, 0.7112], ["O", 0.763, 0.4544, 0.7536], ["O", 0.4974, 0.992, 0.6618], ["O", 0.3061, 0.2053, 0.8037], ["Hf", 0.1599, 0.3987, 0.8754], ["O", 0.5041, 0.4983, 0.9611], ["O", 0.4938, 0.2544, 0.7638], ["O", 0.8004, 0.7475, 0.7975], ["Mg", 0.8661, 0.8024, 0.8404], ["Hf", 0.1631, 0.7933, 0.7419], ["Mg", 0.3141, 0.982, 0.6829], ["Hf", 0.3348, 0.4235, 0.697], ["Hf", 0.9867, 0.8094, 0.6851], ["O", 0.3384, 0.1775, 0.9599], ["Hf", 0.6636, 0.1678, 0.6842], ["O", 0.5751, 0.0236, 0.7725], ["O", 0.1689, 0.313, 0.6627], ["O", 0.7665, 0.8789, 0.8613], ["Mg", 0.0177, 0.1869, 0.9359], ["Mg", 0.3495, 0.5822, 0.7532], ["O", 0.3695, 0.4147, 0.7457], ["Hf", 0.8964, 0.3044, 0.8162], ["O", 0.9801, 0.7298, 0.7654], ["O", 0.2671, 0.0555, 0.8594], ["O", 0.6816, 0.1864, 0.9145], ["O", 0.1924, 0.559, 0.8513], ["Hf", 0.5613, 0.9755, 0.8209], ["O", 0.2855, 0.2301, 0.71], ["O", 0.4729, 0.6411, 0.7043], ["O", 0.3277, 0.6803, 0.6583], ["Hf", 0.3474, 0.8431, 0.9332], ["O", 0.3641, 0.5878, 0.798], ["O", 0.8276, 0.6065, 0.8404], ["Mg", 0.8476, 0.8541, 0.933]]}, "definitions": "The barrier for holes is the channel's valence edge less the insulator's, and that for electrons is the insulator's conduction edge less the channel's. By our own rule, the glass's valence edge passes over one filled level for every 20 anions, which in oxides usually puts it 0.2 to 0.7 eV under the highest, and with nitrogen can put it further. Its conduction edge passes over up to as many empty levels that are spread over fewer than ten atoms.", "run_times": ["r²SCAN and HSE06 on the channel's crystal (4 atoms): 11 s on 16 vCPUs (Intel Xeon).", "melt, quench and vibrations of the glass with PET-MAD, 6 runs (104 atoms): 1,534 to 2,556 s each on 4 vCPUs (AMD EPYC).", "r²SCAN relaxation of the glass in the DFT code, 6 runs (104 atoms): 89 to 651 s each on 16 vCPUs (AMD EPYC, Intel Xeon).", "levels of the glass in the DFT code, once with HSE06 and twice with dielectric-dependent PBE0, 6 runs (104 atoms): 507 to 1,567 s each on 16 vCPUs (AMD EPYC, Intel Xeon).", "melt and quench of the insulator on the channel with PET-MAD, 10 runs (294 atoms): 1,139 to 3,382 s each on 16 vCPUs (AMD EPYC).", "r²SCAN relaxation of the stack in the DFT code, 10 runs (384 atoms): 464 to 946 s each on 16 vCPUs (AMD EPYC, Intel Xeon)."]}